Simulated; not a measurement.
{"formula": "InAl7N8", "space_group": "Cm", "property": "a dopant's or impurity's charge states, levels and formation energy", "of": {"defect": "Si on In's site"}, "series": ["Guests on In's site in InAl7N8 (Cm)", "Si on In's site in different crystals"], "results": {"r²SCAN": {"method": {"name": "r²SCAN supercell at one k-point, searched from several starting structures in PBEsol, corrected for its size, and set against HSE06's band edges, with the energies of the states that are stable or nearly so from a larger supercell of 128 atoms", "program": "VASP 6.6.1 for the supercells and the alignment of the band edges, and our DFT code for the host's permittivities, gap in HSE06 and competing phases, with our own scripts for the search, the relaxations and the size correction", "known_error": "As it's run here, 16 levels of single donors were 0.12 eV from measured ones on average, or 39% of their mean depth. It gave no value for 4 more, which may be the harder ones. The tests of the method as it's run here weren't blind: the calculation, and our rules for which values count, were refined after results on those cases had been seen, though nothing was fitted to them. With earlier builds and no larger supercell, a blind test missed our pass mark on 20 donors, whose depths were 0.15 eV from measured ones on average (75% of the mean depth). Formation energies were checked only for 8 interstitial 3d metals in Si, and were 0.43 eV (16%) from measured ones on average, and mostly too low.", "formation_energies": "They are VASP's, all raised by 0.02 eV, which is our DFT code's difference from it on single points at a charge of +1, each with its own elements. That is because VASP's PAW files here are lighter."}, "values": {"host_band_gap_in_HSE06_eV": 4.53, "stable_charges": [1, 0], "transition_levels": [{"charges": "+1/0", "rests_on": "a hydrogen-like model with r²SCAN's band mass", "above_valence_band_eV": 4.48, "below_conduction_band_eV": 0.05, "kind": "shallow donor"}], "formation_energy_with_fermi_level_at_valence_band_top_eV": {"+1": -3.18, "0": 1.29}, "formation_energy_with_fermi_level_in_mid_gap_eV": -0.92, "growth_for_these_energies": {"chemical_potentials_from_elements_at_0_K_eV": {"Si": -2.71, "In": 0.0}, "in_equilibrium_with": ["the phases into which the crystal would decompose, in its place", "elemental In", "solid InN from the Materials Project", "solid Si₃N₄ from the Materials Project"]}}, "bader_charges": {"method": "Bader's partition of r²SCAN's density in our DFT code, on VASP's structures and spins, in units of e. They are usually much smaller than formal charges.", "by_the_cell's_charge": {"+1": {"guest": 3.15, "atom_that_it_replaces": 1.54, "nearest_neighbours": [{"element": "N", "count": 4, "mean_charge": -2.47, "in_the_perfect_crystal": -2.27}]}}}, "second_code": {"method": "Our DFT code repeated the stable states in r²SCAN as single points on VASP's structures and spins, with its own PAW files and its own energies of the elements. It then searched each for a lower electronic state, with the spin free and the atoms held. The structures, the band edges, any change in a larger supercell and any hydrogen-like estimate are taken from the first calculation, so those aren't checked.", "formation_energy_from_the_elements_in_mid_gap": {"VASP_eV": -3.65, "dft_eV": -3.63, "difference_as_percent": 0.7}, "search_by_charge": {"+1": "It found no state more than 0.05 eV lower."}}}, "HSE06": {"method": {"name": "HSE06 supercell at one k-point, with the atoms relaxed from where r²SCAN left them after a search in PBEsol, and corrected for its size, with r²SCAN's changes of energy in a larger supercell of 128 atoms", "program": "Our DFT code, after the semilocal runs in VASP 6.6.1, with our own scripts for the search, the relaxations and the size correction", "known_error": "As it's run here, 19 levels of single donors were 0.10 eV from measured ones on average, or 32% of their mean depth. It gave no value for 1 more, which may be the harder ones. The tests of the method as it's run here weren't blind: the calculation, and our rules for which values count, were refined after results on those cases had been seen, though nothing was fitted to them. With an earlier build of VASP, no larger supercell and the atoms held, a blind test missed our pass mark on 20 donors, whose depths were 0.13 eV from measured ones on average (59% of the mean depth)."}, "values": {"host_band_gap_eV": 4.54, "stable_charges": [1, 0], "transition_levels": [{"charges": "+1/0", "rests_on": "a hydrogen-like model with r²SCAN's band mass", "above_valence_band_eV": 4.49, "below_conduction_band_eV": 0.05, "kind": "shallow donor"}]}}, "DD-RSH-CAM": {"method": {"name": "DD-RSH-CAM supercell at one k-point, with the atoms relaxed from where r²SCAN left them after a search in PBEsol, and corrected for its size, with r²SCAN's changes of energy in a larger supercell of 128 atoms", "program": "Our DFT code, after the semilocal runs in VASP 6.6.1, with our own scripts for the search, the relaxations and the size correction", "known_error": "As it's run here, 20 levels of single donors were 0.15 eV from measured ones on average, or 50% of their mean depth, and mostly too deep. The tests of the method as it's run here weren't blind: the calculation, and our rules for which values count, were refined after results on those cases had been seen, though nothing was fitted to them. With an earlier build of VASP, no larger supercell and the atoms held, a blind test missed our pass mark on 17 donors, whose depths were 0.19 eV from measured ones on average (79% of the mean depth)."}, "values": {"host_band_gap_eV": 5.22, "stable_charges": [1, 0], "transition_levels": [{"charges": "+1/0", "rests_on": "a hydrogen-like model with r²SCAN's band mass", "above_valence_band_eV": 5.16, "below_conduction_band_eV": 0.05, "kind": "shallow donor"}]}}}, "agreement": "The functionals r²SCAN, HSE06 and DD-RSH-CAM agree that this defect can turn positive (a donor level), and that it is stable at a charge of +1 and 0. A level counts here however deep it is, and needn't dope the crystal. The one level that can be compared is (+1/0): r²SCAN, HSE06 and DD-RSH-CAM make it shallow by the same hydrogen-like model, and differ by under 1% of the gap. These results aren't independent: the hybrids start from r²SCAN's structures and spins, or from each other's, and try no other charge, and r²SCAN takes HSE06's band edges.", "formation_energy_from_the_elements_in_mid_gap": {"about": "The guest comes from its element at 0 K, and any atom that it replaces returns to its own, so no compound limits their chemical potentials. The Fermi level is in the middle of HSE06's gap, and each method has its own lowest charge there. The elements have r²SCAN's structures and magnetic orders in each method, but for weak moments and moves worth under 0.05 eV, and any change that r²SCAN found in a larger supercell is added in each. Unless it's noted otherwise, the r²SCAN and rev-vdW-DF2 values are VASP's, shifted by our DFT code's difference from it on single points in r²SCAN. The HSE06 value comes from the same code and supercells as its levels, with no dispersion forces. The rev-vdW-DF2 value comes from single points in VASP on r²SCAN's structures and spins, at each charge within 0.5 eV of the lowest in r²SCAN. HSE06's and rev-vdW-DF2's formation energies haven't been checked against measurements.", "r²SCAN": {"program": "VASP, shifted towards our DFT code", "charge": 1, "energy_eV": -3.63}, "HSE06": {"program": "our DFT code", "charge": 1, "energy_eV": -3.68, "by_charge_with_fermi_level_at_valence_band_top_eV": {"+1": -5.95}}, "rev-vdW-DF2": {"program": "VASP, shifted towards our DFT code", "charge": 1, "energy_eV": -3.77}, "agreement": {"on_the_sign": "they agree", "spread_eV": 0.14, "spread_as_percent_of_the_mean_size": 4}}, "explaining_quantities": {"about": "These are for the first supercell, and the charges that came out stable, except those whose energy is only an estimate. Each functional relaxes from the last one's structure, and stops once it's predicted to gain under 8 meV more (16 in r²SCAN, after its first step), so distances may be a few hundredths of an Å off its own minimum, or still the last one's. One k-point can split bonds that should be equal, by as much as 6% for a soft centre in a narrow gap, and so a splitting of that size doesn't show a real distortion. A guest's move off its site may be false too. Orbitals are Kohn–Sham ones at the supercell's one k-point, which misses the band edges, and count from that functional's own valence-band top with no correction for the cell's charge, so they aren't transition levels. The nearest atoms needn't all be bonded.", "host_band_edges_on_r²SCAN's_structure_with_the_mean_potentials_aligned": {"r²SCAN": {"valence_band_top_eV": 0.0, "conduction_band_bottom_eV": 3.81}, "HSE06": {"valence_band_top_eV": -0.63, "conduction_band_bottom_eV": 3.9}}, "host_static_permittivity_in_r²SCAN_principal_values": [8.3, 8.3, 9.5], "r²SCAN": {"moments_and_shares": "within VASP's atomic spheres", "nearest_atoms_of_the_replaced_atom_Å": {"N": [2.08, 2.08, 2.09, 2.11]}, "by_charge": {"+1": {"nearest_atoms_Å": {"N": [1.77, 1.77, 1.78, 1.79]}, "guest_off_its_site_Å": 0.02, "largest_move_of_a_host_atom_Å": 0.33, "the_cell's_moment_μB": 0, "highest_filled_orbital": {"eV": -0.15, "percent_on_the_guest": 0}, "lowest_empty_orbital": {"eV": 4.65, "percent_on_the_guest": 1}}}}, "HSE06": {"moments_and_shares": "Hirshfeld's and Voronoi's, in our DFT code", "nearest_atoms_of_the_replaced_atom_Å": {"N": [2.08, 2.08, 2.08, 2.11]}, "by_charge": {"+1": {"nearest_atoms_Å": {"N": [1.77, 1.77, 1.78, 1.79]}, "guest_off_its_site_Å": 0.03, "largest_move_of_a_host_atom_Å": 0.33, "the_cell's_moment_μB": 0, "highest_filled_orbital": {"eV": -0.16, "percent_on_the_guest": 0}, "lowest_empty_orbital": {"eV": 5.42, "percent_on_the_guest": 1}}}}, "DD-RSH-CAM": {"moments_and_shares": "Hirshfeld's and Voronoi's, in our DFT code", "nearest_atoms_of_the_replaced_atom_Å": {"N": [2.08, 2.08, 2.08, 2.11]}, "by_charge": {"+1": {"nearest_atoms_Å": {"N": [1.77, 1.77, 1.78, 1.79]}, "guest_off_its_site_Å": 0.03, "largest_move_of_a_host_atom_Å": 0.33, "the_cell's_moment_μB": 0, "highest_filled_orbital": {"eV": -0.16, "percent_on_the_guest": 0}, "lowest_empty_orbital": {"eV": 6.2, "percent_on_the_guest": 1}}}}}, "structure": {"host": {"relaxed_in": "r²SCAN", "relaxed_by": "our DFT code", "cell": {"a": 10.17, "b": 6.315, "c": 7.464, "beta": 132.77}, "sites": [["In", "2a", 0, 0, 0], ["Al", "2a", 0.0872, 0, 0.6678], ["Al", "2a", 0.5008, 0, 0.0076], ["Al", "2a", 0.5767, 0, 0.6676], ["Al", "4b", 0.2497, 0.2528, 0.5039], ["Al", "4b", 0.3373, 0.2498, 0.1753], ["N", "2a", 0.2086, 0, 0.0022], ["N", "2a", 0.277, 0, 0.6695], ["N", "2a", 0.6919, 0, 0.0059], ["N", "2a", 0.7506, 0, 0.6437], ["N", "4b", 0.0273, 0.2674, 0.1858], ["N", "4b", 0.439, 0.2528, 0.5054]], "starting_structure": "an ordered model of a disordered alloy, made by putting other elements into a structure from the Materials Project or the Crystallography Open Database and relaxing it with the learned potential PET-OMat"}, "defect_in_r²SCAN": {"supercell_vectors_Å": [[-5.07, 6.315, 5.478], [5.07, 6.315, -5.478], [-5.1, 6.315, -5.481]], "the_16_nearest_atoms_from_the_guest_by_charge_Å": {"+1": [["N", -0.56, -1.45, 0.86], ["N", -0.56, 1.45, 0.86], ["N", -0.61, 0.0, -1.67], ["N", 1.79, 0.0, 0.0], ["Al", 2.48, 1.58, 0.94], ["Al", 2.48, -1.58, 0.94], ["Al", -2.53, 1.54, 0.92], ["Al", -2.53, -1.54, 0.92], ["Al", -0.01, 1.57, -2.68], ["Al", -0.01, -1.57, -2.68], ["Al", 2.51, 0.0, -1.83], ["Al", -0.01, 3.12, 0.0], ["Al", -0.01, -3.13, 0.0], ["Al", 0.0, 1.55, 2.73], ["Al", 0.0, -1.55, 2.73], ["Al", -2.6, 0.0, -1.79]]}}}, "notes": {"on all the methods": ["Charges from +1 to −1 were calculated, in a supercell of 64 atoms whose images lie 9.8 Å apart. There, at one mean-value k-point, away from Γ, VASP relaxed 18 defect structures with PBEsol, and then, with r²SCAN, the best at each charge that the defect held. A relaxation stops, often at its first step in the second functional, once it is predicted to gain under 4 meV more in the first or 8 meV in the second (16 after its first step), and that gain is counted. One that runs out of steps may have up to 50 meV left. The size correction (after Kumagai and Oba) uses a static permittivity of 8.3 to 9.5 by axis. Of the structures in PBEsol, 4 began from random distortions, at a charge of +1. Where PBEsol left other forms near the best there, the lowest few were relaxed in r²SCAN too. Last, one in PBEsol began from the best structure of a nearby charge. That stage found no clearly lower state that is counted.", "Only the nearest neighbours are listed, so longer bonds may be left out.", "Every value leaves out spin–orbit coupling, which in r²SCAN hardly changes the host's gap.", "The host was relaxed with its symmetry kept. On a coarser k-mesh that both codes took, VASP's gap with the supercell's PAW files differs from our DFT code's in HSE06 by −0.011 eV (−0.2%), and in DD-RSH-CAM by −0.041 eV (−0.8%). The conduction-band bottom is set by our DFT code's gap, so depths below it from VASP's cells would change by as much against VASP's own.", "DD-RSH-CAM's share of exact exchange comes from the electronic permittivity in r²SCAN, and wasn't made self-consistent. Fitted to the screening in the random-phase approximation on r²SCAN's bands, its inverse range is 1.43 Å⁻¹.", "The search can still miss a lower structure. In 91 settled defects of a random sample, twelve further random starting structures at each charge that they held lowered the least energy at some Fermi level by over 0.1 eV in 11, in r²SCAN's first supercell. The median of those falls was 0.4 eV (17% of the gap), and the largest 1.9 eV. Counting unstable charges too, 27 of 424 states fell by over 0.1 eV. This record's values include no such further random structures.", "To scale any error here, 0.1 eV is 2.2% of this crystal's gap in HSE06. The tests and other runs of ours that the methods' notes cite mostly used earlier builds of the programs."], "on r²SCAN": ["Aligned by the mean electrostatic potential, HSE06's valence-band top lies 0.63 eV below r²SCAN's, and its conduction-band bottom 0.09 eV above r²SCAN's, whose gap is 3.81 eV with the supercell's settings. Unless it is said below, a deep level stays put while those edges move, so its depth changes by that edge's shift.", "With r²SCAN, VASP also relaxed the states that are stable or nearly so in a larger supercell, of 128 atoms whose images lie 12.0 Å apart, and corrected them likewise. That changed their energies by +0.03 eV at +1. The results include those changes, while the structures are the first cell's. Any other charge takes the change of the nearest one that was repeated. Counting from the valence-band top, the first cell alone gave (+1/0) shallow, about 0.054 eV from the conduction-band bottom by a hydrogen-like model.", "The level (+1/0) is shallow: no deeper state of its electron was found by a search that began in PBEsol, and a hydrogen-like model with a calculated band mass of 0.3 free-electron masses binds it by roughly 0.054 eV.", "At a charge of +1, it has 4 N at 1.78 Å, where In had 4 N at 2.08 to 2.11 Å.", "By these energies the crystal can't form from N₂ at 1000 K and 1 bar (−1.03 eV for N), so, of the growths that its competing phases allow, the one that needs the least of that gas is taken, whether or not it is the best. These energies put the crystal 45 meV per atom above its competing phases of other formulas, so it is taken as level with them, which narrows the chemical potentials' range or fixes them.", "With the Fermi level at the valence-band top, the formation energy is 7.43 eV at a charge of −1. By these runs that charge is never stable, and in a larger cell the defect may not keep it.", "With the Fermi level less than 3.18 eV above the valence-band top its energy is below zero, so it would form until it had pushed the Fermi level back.", "HSE06 often makes so wide a gap too narrow, by a few tenths of an eV or, in the widest, by over 2 eV, so levels may lie further from one edge or both than is given, and one just inside the true gap may be missed. The edges' error also passes into the formation energies of charged states, and of those with a shallow or localised carrier.", "The chemical potentials rest on energies at 0 K in r²SCAN, by our DFT code, of the elements, the host and any competing phases, each relaxed within its symmetry and searched for lower magnetic states in small cells. Those phases were picked from lists of known and predicted crystals by earlier calculations and learned potentials' estimates, so one may have been missed. Unmeasured cells that seem to be only the host with a little of the guest weren't counted."], "on HSE06": ["Our DFT code then relaxed the perfect cell and three of the defect's structures in HSE06, on the same lattice. The perfect cell's atoms moved by up to 0.01 Å, which gained 0.01 eV, and the defect's structures were given the same moves beforehand. The valence-band top and the gap of 4.54 eV are HSE06's by our DFT code for the crystal's own cell, whose atoms were relaxed likewise, but on a k-mesh and with its symmetry kept. That widened the gap by 0.01 eV.", "At each structure's end our DFT code searched for a lower electronic state, with the net spin free. The atoms were held in that search, so it can miss a state that is lower only once they have moved. For the states that count it found none more than 0.03 eV lower.", "With r²SCAN, VASP also relaxed the states that are stable or nearly so in a larger supercell, of 128 atoms whose images lie 12.0 Å apart, and corrected them likewise. That changed their energies by +0.03 eV at +1. HSE06 wasn't run in that cell, and its energies at those charges are given the same changes. Any other charge takes the change of the nearest one that was repeated.", "As the Fermi level rises through the gap, the defect's charge goes from +1 to 0. (+1/0) is shallow: no deeper state of its electron was found, and a hydrogen-like model with a calculated band mass of 0.3 free-electron masses binds it by roughly 0.054 eV. No negative state was found to be stable in the gap.", "Counting from the valence-band top, the study from r²SCAN's energies, in HSE06's gap of 4.53 eV on r²SCAN's structure, has (+1/0) shallow, about 0.054 eV from the conduction-band bottom by a hydrogen-like model.", "At a charge of +1, it has 4 N at 1.78 Å, where In had 4 N at 2.07 to 2.10 Å.", "In HSE06 some of the charge is in a band at a charge of 0, so that state is left out.", "The defect's own relaxation in HSE06 gained 0.00 eV at +1 and 0.02 eV at −1.", "These further numbers aren't settled. A state at a charge of 0 isn't counted, since some of the charge is in a band. If it is counted, then by HSE06's own states, at +1, 0 and −1, (+1/0) lies 0.50 eV inside the conduction band. The energy of so spread an electron depends on the cell. At its one k-point, the perfect crystal's lowest empty level lies 0.94 eV above the conduction-band bottom, and the electron gains up to 0.19 eV by exchange with itself.", "A shallow level's depth isn't the hybrid's own, since the model takes the mass and permittivity that the study in r²SCAN used. HSE06 often makes so wide a gap too narrow, by a few tenths of an eV or, in the widest, by over 2 eV, so levels may lie further from one edge or both than is given, and one just inside the true gap may be missed."], "on DD-RSH-CAM": ["Our DFT code then relaxed the perfect cell and three of the defect's structures in DD-RSH-CAM, on the same lattice. The perfect cell's atoms moved by up to 0.01 Å, which gained 0.01 eV, and the defect's structures were given the same moves beforehand. The valence-band top and the gap of 5.22 eV are DD-RSH-CAM's by our DFT code for the crystal's own cell, whose atoms were relaxed likewise, but on a k-mesh and with its symmetry kept. That widened the gap by 0.01 eV. DD-RSH-CAM's share of exact exchange falls from 100% at short range to 22% at long range, which is the inverse of the crystal's electronic permittivity, and is half way between at 0.3 Å.", "At each structure's end our DFT code searched for a lower electronic state, with the net spin free. The atoms were held in that search, so it can miss a state that is lower only once they have moved. For the states that count it found none more than 0.03 eV lower.", "With r²SCAN, VASP also relaxed the states that are stable or nearly so in a larger supercell, of 128 atoms whose images lie 12.0 Å apart, and corrected them likewise. That changed their energies by +0.03 eV at +1. DD-RSH-CAM wasn't run in that cell, and its energies at those charges are given the same changes. Any other charge takes the change of the nearest one that was repeated.", "As the Fermi level rises through the gap, the defect's charge goes from +1 to 0. (+1/0) is shallow: no deeper state of its electron was found, and a hydrogen-like model with a calculated band mass of 0.3 free-electron masses binds it by roughly 0.054 eV. No negative state was found to be stable in the gap.", "Counting from the valence-band top, the study from r²SCAN's energies, in HSE06's gap of 4.5 eV, has (+1/0) shallow, about 0.054 eV from the conduction-band bottom by a hydrogen-like model.", "At a charge of +1, it has 4 N at 1.77 Å, where In had 4 N at 2.07 to 2.11 Å.", "In DD-RSH-CAM some of the charge is in a band at a charge of 0, so that state is left out.", "The defect's own relaxation in DD-RSH-CAM gained 0.00 eV at +1 and 0.02 eV at −1.", "These further numbers aren't settled. A state at a charge of 0 isn't counted, since some of the charge is in a band. If it is counted, then by DD-RSH-CAM's own states, at +1, 0 and −1, (+1/0) lies 0.31 eV inside the conduction band. The energy of so spread an electron depends on the cell. At its one k-point, the perfect crystal's lowest empty level lies 1.04 eV above the conduction-band bottom, and the electron gains up to 0.44 eV by exchange with itself.", "A shallow level's depth isn't the hybrid's own, since the model takes the mass and permittivity that the study in r²SCAN used."]}, "run_times": ["HSE06 single point, with a search for lower states, in our DFT code (64 atoms): 89 s on 8 vCPUs (AMD EPYC).", "HSE06 relaxation, with a search for lower states, in our DFT code, 4 runs (64 atoms): 68 to 753 s each on 8 vCPUs (AMD EPYC, Intel Xeon).", "HSE06 band edges of the host in our DFT code (16 atoms): 20 s on 16 vCPUs (AMD EPYC).", "HSE06 relaxation of the host's own cell in our DFT code (16 atoms): 82 s on 8 vCPUs (Intel Xeon).", "HSE06 band edges of the host in our DFT code (16 atoms): 69 s on 8 vCPUs (Intel Xeon).", "DD-RSH-CAM single point, with a search for lower states, in our DFT code (64 atoms): 201 s on 8 vCPUs (AMD EPYC).", "DD-RSH-CAM relaxation, with a search for lower states, in our DFT code, 4 runs (64 atoms): 85 to 663 s each on 8 vCPUs (AMD EPYC, Intel Xeon).", "DD-RSH-CAM band edges of the host in our DFT code (16 atoms): 29 s on 16 vCPUs (AMD EPYC).", "DD-RSH-CAM relaxation of the host's own cell in our DFT code (16 atoms): 123 s on 8 vCPUs (Intel Xeon).", "DD-RSH-CAM band edges of the host in our DFT code (16 atoms): 55 s on 8 vCPUs (Intel Xeon).", "HSE06 single point of a reference in our DFT code, 2 runs (1 to 2 atoms): 13 to 24 s each on 8 vCPUs (AMD EPYC).", "r²SCAN single point, with a search for lower states, in our DFT code, 2 runs (64 atoms): 17 to 73 s each on 8 vCPUs (AMD EPYC, Intel Xeon).", "r²SCAN single point of a reference in our DFT code, 2 runs (1 to 2 atoms): 3 to 5 s each on 8 vCPUs (AMD EPYC)."]}